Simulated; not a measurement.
{"formula": "Rb3Pt2O4", "space_group": "Cmcm", "property": "orbital make-up of the electronic states", "method": {"name": "r²SCAN, with Löwdin's projections of the states", "program": "our DFT code", "known_error": "In our tests on 61 crystals, our DFT code and VASP agreed within 0.05 eV on a centre and 1 point on a share nine times in ten, but another choice of orbitals often changes a share by 10 to 60% of itself, and typically moves a centre by 0.1 eV, or by 0.3 for an early metal's d and 0.7 for a metal's p."}, "notes": ["Our DFT code projects the states on free atoms' orbitals, made orthogonal by Löwdin's method, and our own script averages over energy, so counts and shares are approximate.", "A shell's centre is the mean energy of the middle 80% of its filled states, over all its element's atoms, and its marks are the means around their 10% and 90% points. Its count includes its share of the bonds, so a formally empty shell has one too.", "What a shell has below the lowest energy that is counted, as in the 2s bands of N, O and F, is left out, so its count can be short.", "Energies are from the valence-band top, and states are counted down to −12 eV, or −17 for Rb 4p. A shell may have gaps between its marks, so its centre is a mean and needn't be a level. Weight in a distant band can pull a mark far out, and the centre too.", "The shares of the highest filled and the lowest empty state are means over any states that are degenerate with them. Those within 0.3 eV can differ, since a flatter band nearby can outweigh that state.", "The rest of the states lies in shells that aren't named, such as most elements' outer s, or in no orbital, as between the atoms. Most metals' empty p shells aren't projected on, so their neighbours' counts and shares take in part of that weight.", "These states are calculated without spin–orbit coupling, which would split Pt 5d and Rb 4p, and could mix or swap the make-up of the band edges.", "The remaining notes are on the crystal's structure and ground state.", "The ground state's two gaps alone don't show whether spin–orbit coupling has inverted the bands.", "With spin–orbit coupling a gap in r²SCAN is usually too narrow, unless the bands are inverted, so it needn't be nearer the real one than the gap without.", "r²SCAN can choose the wrong magnetic order, or give one to a crystal that really has none."], "caution": "The crystal's structure or ground state is in some doubt; see the notes after the results.", "values": {"filled_shells": {"Rb 4p": {"electrons_per_atom": 6.0, "centre_eV": -11.1, "lower_mark_eV": -11.5, "upper_mark_eV": -10.8}, "Pt 5d": {"electrons_per_atom": 8.2, "centre_eV": -2.78, "lower_mark_eV": -6.1, "upper_mark_eV": -0.4}, "O 2p": {"electrons_per_atom": 5.0, "centre_eV": -3.67, "lower_mark_eV": -6.3, "upper_mark_eV": -0.7}}, "shares_within_0.3_eV_of_the_valence_band_top_percent": {"Pt 5d": 49, "O 2p": 47, "the rest": 4}, "shares_within_0.3_eV_of_the_conduction_band_bottom_percent": {"O 2p": 48, "Pt 5d": 48, "the rest": 4}, "shares_of_the_highest_filled_state_percent": {"O 2p": 52, "Pt 5d": 46, "the rest": 2}, "shares_of_the_lowest_empty_state_percent": {"Pt 5d": 48, "O 2p": 47, "the rest": 5}}, "structure": {"cell": {"a": 6.24, "b": 9.782, "c": 11.692}, "sites": [["Rb", "4c", 0, 0.2827, 0.25], ["Rb", "8f", 0, 0.3516, 0.5707], ["Pt", "4a", 0, 0, 0], ["Pt", "4c", 0, 0.9245, 0.25], ["O", "16h", 0.2023, 0.0785, 0.6153]], "relaxed_in": "r²SCAN", "starting_structure": "a calculated one from the Open Quantum Materials Database"}, "ground_state": {"method": "r²SCAN", "program": "our DFT code", "energy_above_hull_meV_per_atom": 0, "magnetic_order": "antiferromagnetic"}, "notes_on_the_results": {"notes": ["The highest energy at which Rb 4p holds most of the states is −10.63 eV, and the next band begins 3.80 eV above that.", "The remaining notes are on the crystal's structure and ground state.", "In r²SCAN, a gap as narrow as this crystal's is often half the real one, or less."]}, "run_times": {"this_property": ["Our DFT code, r²SCAN single point with density of states (18 atoms, 108 k-points, 605-point k-mesh for the density of states, spin-polarised): 2.2 min on 16 vCPUs (Intel Xeon)."]}}